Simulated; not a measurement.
{"formula": "Fe6GaB2", "space_group": "Immm", "property": "magnetocrystalline anisotropy and orbital moments", "method": {"name": "r²SCAN with spin–orbit coupling, in the projected form, by second variation, summed by tetrahedra, without the spins' canting", "program": "dft", "known_error": "On 20 ferromagnetic metals in our tests, given their measured structures and orders, it had the measured easy direction for 16 and the anisotropy constant within a factor of two for 10, but another order can reverse its sign. r²SCAN has no unique form for spins that can tilt. On 60 random magnets with small cells, in the DFT code but with smearing, older PAW data and coarser k-meshes, the spin–orbit part in its multicollinear form, which we trust less, differed from the projected form's by a median of 21%, and had the other sign for 6."}, "notes": ["The anisotropy field is 2K/M, the magnetic hardness is √(K/μ₀M²), and the bound on the energy product is for a coercivity as large as that field.", "The anisotropy is for 0 K, and includes the dipolar energy. We haven't tested the orbital moments against measurements.", "An element's sites are numbered as they come in the structure.", "The remaining notes are on the crystal's structure and ground state.", "r²SCAN puts the magnetic metals Cr, Fe and Co too low in energy beside many of their compounds, so one that has been made can seem unstable, most of all where that element is among its competing phases.", "r²SCAN can give a metal moments that are too large, or that the real one lacks, and can choose the wrong order."], "values": {"anisotropy_constant_MJ_per_m3": 0.29, "anisotropy_energy_meV_per_magnetic_atom": 0.028, "easy_axis": "c", "hard_axis": "a", "direction_is_clear_of_the_k_point_error": true, "anisotropy_field_T": 0.41, "magnetic_hardness_parameter": 0.34, "bound_on_the_energy_product_kJ_per_m3": 451, "spin_magnetisation_T": 1.8, "orbital_moments_μB": {"spins along c": {"Fe1": 0.053, "Fe2": 0.064, "Fe3": 0.058, "Ga1": -0.003, "B1": -0.002, "B2": -0.003}, "spins along b": {"Fe1": 0.058, "Fe2": 0.053, "Fe3": 0.06, "Ga1": -0.003, "B1": -0.003, "B2": -0.003}}}, "structure": {"cell": {"a": 6.694, "b": 7.172, "c": 7.781}, "sites": [["Fe", "8l", 0, 0.2212, 0.2464], ["Fe", "8m", 0.2995, 0, 0.318], ["Fe", "8n", 0.2904, 0.2009, 0], ["Ga", "2a", 0, 0, 0], ["Ga", "2c", 0.5, 0.5, 0], ["B", "4g", 0, 0.3676, 0], ["B", "4j", 0.5, 0, 0.1113]], "relaxed_in": "r²SCAN", "starting_structure": "a calculated one from the Alexandria database"}, "ground_state": {"method": "r²SCAN", "program": "dft", "energy_above_hull_meV_per_atom": 77, "magnetic_order": "ferromagnetic"}, "notes_on_the_results": {"notes": ["Spin–orbit coupling is added to the collinear state by second variation. In r²SCAN the spin moments within atomic spheres are Fe1 2.64, Fe2 2.40, Fe3 2.45, Ga1 −0.09, Ga2 −0.11, B1 −0.15, B2 −0.10 μB.", "The easiest direction is c. Spins along b cost 0.0283 meV per magnetic atom more, and along a, the hardest, 0.1363. The barrier between the first two is K = 0.292 MJ/m³, to within about 0.048 from the k-points and how they are summed.", "In meV per magnetic atom, the energy along b less that along c is made of +0.0229 from spin–orbit coupling in second variation with smearing, +0.0094 from removing the smearing and −0.0039 from the dipolar fields between the atoms (without a sample's shape). Half the change in each element's spin–orbit energy is Fe +0.0256, Ga −0.0029, B +0.0001. That splits what two elements cause together equally between them, and would add up to the first part if second order were exact.", "Orbital moments are means over a site's atoms, projected on orthogonalised (Löwdin) atomic orbitals, in second variation, and positive where parallel to the atom's spin.", "The dipolar part is summed over the spin density of the run without spin–orbit coupling. It leaves out each atom's field on itself, taking an atom to be all the points that lie nearest to it. With touching spheres as the atoms, it would be −0.0041 meV per magnetic atom, in place of −0.0039.", "In its projected form, r²SCAN sees the spin density only along the direction that is being tested, so a tilt of the spins away from that direction has no exchange field. Symmetry lets the spins cant when they lie along some of these directions. The projected form leaves out the energy of that canting, which can exceed the whole anisotropy, and reverse its sign.", "The finest k-mesh has 1,728 points. The directions' energies are summed on it by tetrahedra, which have no smearing but converge more slowly with the k-mesh. The density, the spin and orbital moments and the elements' shares have a Gaussian smearing of 0.1 eV. The PAW data and the cutoff, of 561 eV, are the defaults of the DFT code."]}, "run_times": {"this_property": ["r²SCAN single point (18 atoms, 6×6×6 k-mesh, spin-polarised): 25 s on 8 vCPUs (Intel Xeon).", "NumPy and SciPy, dipolar sum over the spin density: 7 s on 8 vCPUs (Intel Xeon).", "r²SCAN single point with force-theorem magnetic anisotropy, continued from the converged state (18 atoms, 6×6×6 k-mesh, 12×12×12 k-mesh for the non-self-consistent bands, spin-polarised): 5.5 min on 8 vCPUs (Intel Xeon).", "Together these used 49 vCPU-minutes."]}}